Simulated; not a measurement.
{"formula": "Sr2MgZn4Sn3", "space_group": "P-4m2", "property": "relaxed structure and formation energy", "method": {"name": "r²SCAN", "program": "dft", "known_error": "On alloys and other crystals with few anions or none in our tests, it missed measured formation enthalpies by 0.05 eV per atom and volumes by 1.5% on average. Its competing phases and elements may have used any of our builds. Put on one zero, their energies agreed within 0.13 meV per atom in nine of ten, but about one magnetic run in fifty ended in another state."}, "notes": ["A learned potential took the relaxation's first steps, and DFT finished it. No distortion of lower symmetry was looked for, except any that an order of spins or orbitals brings, so the crystal may be unstable against one.", "The values with spin–orbit coupling rest on a further run, with no atom moved. All the others leave it out.", "The hull is built from a list of measured and predicted phases of these elements, in the same method. Most of those were relaxed by a learned potential and then loosely by DFT, which in a few left the potential's cell as it was.", "The states at the Fermi level are averaged over about 0.1 eV.", "A label such as Zn1 counts that element's sites, in the structure's order.", "Our list of phases has no other structure of this formula, so none was compared.", "r²SCAN puts grey tin, the reference for Sn, about 0.1 eV per atom too far below white tin, the metal (against the real difference in Mehl et al., arXiv:2010.07168). So a metal's formation energy can be about 0.1 eV too high for each Sn atom, as our fit to measured intermetallics also finds, with a wide scatter. That changes its energy above the hull only where elemental Sn is a competing phase."], "structure": {"cell": {"a": 4.515, "c": 11.637}, "sites": [["Sr", "2g", 0, 0.5, 0.2596], ["Mg", "1a", 0, 0, 0], ["Zn", "1c", 0.5, 0.5, 0.5], ["Zn", "1d", 0, 0, 0.5], ["Zn", "2g", 0, 0.5, 0.8605], ["Sn", "1b", 0.5, 0.5, 0], ["Sn", "2g", 0, 0.5, 0.6331]], "relaxed_in": "r²SCAN", "before_relaxation": {"source": "a calculated one from the Alexandria database", "space_group": "P-4m2", "cell": {"a": 4.552, "c": 11.758}, "sites": [["Sr", "2g", 0, 0.5, 0.2592], ["Mg", "1a", 0, 0, 0], ["Zn", "1c", 0.5, 0.5, 0.5], ["Zn", "1d", 0, 0, 0.5], ["Zn", "2g", 0, 0.5, 0.8603], ["Sn", "1b", 0.5, 0.5, 0], ["Sn", "2g", 0, 0.5, 0.6333]]}}, "values": {"formation_energy_eV_per_atom": -0.403, "energy_above_hull_meV_per_atom": 42, "cohesive_energy_eV_per_atom": 2.5, "band_gap_eV": 0.0, "states_at_fermi_level_per_eV_per_atom": 0.29, "unenhanced_sommerfeld_coefficient_mJ_per_K2_per_mol_of_atoms": 0.68, "density_g_per_cm3": 5.72, "volume_Å3_per_atom": 23.72, "magnetic_order": "none", "formation_energy_with_spin_orbit_eV_per_atom": -0.404, "band_gap_with_spin_orbit_eV": 0.0, "states_at_fermi_level_with_spin_orbit_per_eV_per_atom": 0.29, "dimensions_of_bonding": 3, "is_polar": false, "nearest_neighbours_Å": {"Zn–Sn": 2.65, "Mg–Zn": 2.78, "Sr–Sn": 3.43}, "neighbours": {"Sr": "6 Sn (4 at 3.43 and 2 at 3.77 Å), 8 Zn (4 at 3.48 and 4 at 3.59 Å) and 2 Mg at 3.77 Å [1 more Sn at 4.35 Å]", "Mg": "4 Zn at 2.78 Å, 4 Sn at 3.19 Å and 4 Sr at 3.77 Å [distorted cuboctahedron]", "Zn1 and Zn2": "4 Sn at 2.74 Å, 4 Zn at 3.19 Å and 4 Sr at 3.59 Å", "Zn3": "3 Sn (1 at 2.65 and 2 at 2.78 Å), 2 Mg at 2.78 Å and 4 Sr at 3.48 Å", "Sn1": "4 Zn at 2.78 Å, 4 Mg at 3.19 Å and 4 Sr at 3.77 Å [distorted cuboctahedron]", "Sn2": "5 Zn (1 at 2.65 and 4 at 2.74 Å) and 4 Sr at 3.43 Å"}, "lowest_mixture_of_other_formulas": [{"formula": "SrMgZnSn2", "space_group": "P4/nmm", "share_of_atoms": 0.5, "formation_energy_eV_per_atom": -0.478, "structure_is_from": "OQMD"}, {"formula": "Sr4Zn51", "space_group": "R-3", "share_of_atoms": 0.256, "formation_energy_eV_per_atom": -0.219, "structure_is_from": "the Materials Project"}, {"formula": "SrZnSn", "space_group": "P6_3/mmc", "share_of_atoms": 0.188, "formation_energy_eV_per_atom": -0.62, "structure_is_from": "the Materials Project"}, {"formula": "SrSn2", "space_group": "P6_3mc", "share_of_atoms": 0.056, "formation_energy_eV_per_atom": -0.604, "structure_is_by_analogy": true}], "energy_above_that_mixture_meV_per_atom": 42}, "notes_on_the_results": {"notes": ["The formation energy is relative to fcc Sr (ferromagnetic in r²SCAN, unlike the real metal; the moments lower that metal by about 8 meV per Sr atom), hcp Mg, hcp Zn and grey Sn.", "No lower state came from starting with parallel spins.", "Its electrons could fill whole bands, but these overlap the next by at least 1.59 eV."]}, "run_times": {"relaxation_and_ground_state": ["The learned potential PET-MAD, first guess at the structure, which DFT may not use (10 atoms): 12 s on 4 vCPUs (AMD EPYC).", "r²SCAN single point, 5 runs (10 atoms): from 12 s (128 k-points, light settings) to 25 s (384 k-points) on 4 vCPUs (AMD EPYC), summing to 86 s.", "r²SCAN relaxation (10 atoms, 192 k-points, 5 steps): 10 s on 16 vCPUs (AMD EPYC).", "r²SCAN single point with band energies (10 atoms, 196 k-points, bands at 111 k-points): 15 s on 16 vCPUs (AMD EPYC).", "r²SCAN single point with density of states (10 atoms, 147 k-points, 1,176-point k-mesh for the density of states): 10 s on 16 vCPUs (AMD EPYC).", "r²SCAN+SOC single point with density of states (10 atoms, 147 k-points, 1,176-point k-mesh for the density of states): 44 s on 16 vCPUs (AMD EPYC).", "Together these used 28 vCPU-minutes."]}}